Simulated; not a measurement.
{"formula": "FeNi12Si3", "space_group": "P4/mmm", "property": "electric field gradients and quadrupole couplings", "method": {"name": "r²SCAN", "program": "our DFT code", "known_error": "In our tests on 74 crystals, none a known magnet or with a U, 83 quadrupole couplings lay typically 10% from the measured ones, but small ones can be far off, and in four salts with nearly degenerate d orbitals Fe's Mössbauer splittings were mostly 1.6 to 3 times too large."}, "notes": ["The gradients are for atoms at rest. Vzz is the tensor's principal value of largest size. A coupling is the size of eQVzz/h, for the isotope's tabulated quadrupole moment Q (Stone, IAEA, INDC(NDS)-0833, 2021). A site's number counts its element's sites in the structure's order.", "The gradients are those of the magnetic state, whose order, uneven filling of the orbitals or slight distortion can give a site a gradient or an asymmetry that the structure's symmetry forbids. Where it makes a site's atoms differ, the largest is given. An NQR line leaves out the hyperfine field of that order, which would split it.", "The remaining notes are on the crystal's structure and ground state.", "r²SCAN puts the magnetic metals Cr, Fe and Co too low in energy beside many of their compounds, so one that has been made can seem unstable, most of all where that element is among its competing phases.", "r²SCAN can give a metal moments that are too large, or that the real one lacks, and can choose the wrong order."], "caution": "Some of these results are doubtful; see the notes after them.", "values": {"sites": {"Fe": {"Vzz_1e21_V_per_m2": 1.55, "asymmetry": 0.0}, "Ni1": {"Vzz_1e21_V_per_m2": 0.9, "asymmetry": 0.0, "Vzz_axis": "along c", "isotope": "61Ni", "quadrupole_coupling_size_MHz": 3.53, "highest_NQR_line_MHz": 1.77}, "Ni2": {"Vzz_1e21_V_per_m2": -4.99, "asymmetry": 0.0, "Vzz_axis": "along c", "isotope": "61Ni", "quadrupole_coupling_size_MHz": 19.6, "highest_NQR_line_MHz": 9.78}, "Ni3": {"Vzz_1e21_V_per_m2": -4.36, "asymmetry": 0.0, "Vzz_axis": "along c", "isotope": "61Ni", "quadrupole_coupling_size_MHz": 17.1, "highest_NQR_line_MHz": 8.53}, "Ni4": {"Vzz_1e21_V_per_m2": -1.74, "asymmetry": 0.09, "Vzz_axis": "at right angles to c", "isotope": "61Ni", "quadrupole_coupling_size_MHz": 6.8, "highest_NQR_line_MHz": 3.4}, "Ni5": {"Vzz_1e21_V_per_m2": -4.95, "asymmetry": 0.02, "Vzz_axis": "at right angles to c", "isotope": "61Ni", "quadrupole_coupling_size_MHz": 19.4, "highest_NQR_line_MHz": 9.7}, "Si1": {"Vzz_1e21_V_per_m2": 0.05, "asymmetry": 0.0}, "Si2": {"Vzz_1e21_V_per_m2": 0.0}}}, "structure": {"cell": {"a": 3.482, "c": 13.887}, "sites": [["Fe", "1a", 0, 0, 0], ["Ni", "1c", 0.5, 0.5, 0], ["Ni", "1d", 0.5, 0.5, 0.5], ["Ni", "2h", 0.5, 0.5, 0.2522], ["Ni", "4i", 0, 0.5, 0.1273], ["Ni", "4i", 0, 0.5, 0.3757], ["Si", "1b", 0, 0, 0.5], ["Si", "2g", 0, 0, 0.2515]], "relaxed_in": "r²SCAN", "starting_structure": "a calculated one from the Alexandria database"}, "ground_state": {"method": "r²SCAN", "program": "our DFT code", "energy_above_hull_meV_per_atom": 12, "magnetic_order": "ferromagnetic", "kind_of_order_is_decided_in_this_method": false}, "notes_on_the_results": {"notes": ["By Löwdin's projections, Ni2's d orbitals hold 8.87 electrons, and dxy + dx²−y² − (dxz + dyz)/2 − dz² is −0.04, with z along the axis of Vzz; Ni3's d orbitals hold 8.87 electrons, and dxy + dx²−y² − (dxz + dyz)/2 − dz² is −0.03, with z along the axis of Vzz; Ni5's d orbitals hold 8.87 electrons, and dxy + dx²−y² − (dxz + dyz)/2 − dz² is −0.04, with z along the axis of Vzz. These counts move charge from anions to cations, so they compare only between sites with like neighbours, and to about 0.03 electron. A positive imbalance makes Vzz more positive, but uneven p orbitals, which aren't counted, often outweigh it.", "At Si2, Vzz is under 0.005 in size, and is counted as zero.", "The gradient at Ni1, Ni2, Ni3, Ni4 and Ni5 is less sure than the known error says. In our repeats of gradients over 0.3 × 10²¹ V/m² that passed our other checks, our DFT code's and VASP's sizes differed by over a quarter at 17 of 48 sites of Ni and 12 of 44 of Ir, against 4% of all others.", "At Fe and Si1, a coarser mesh of k-points may change the gradient by up to a quarter, or by 0.04 × 10²¹ V/m² where it is small.", "The remaining notes are on the crystal's structure and ground state.", "The magnetic order is undecided, since the lowest states are too close to rank with confidence."]}, "run_times": {"this_property": ["Our DFT code, r²SCAN single point with electric field gradients, 2 runs (16 atoms, spin-polarised): 55 s (512 k-points) and 1.8 min (1,176 k-points) on 16 vCPUs (Intel Xeon).", "Our DFT code, r²SCAN single point (16 atoms, 1,568 k-points, spin-polarised): 2.2 min on 16 vCPUs (Intel Xeon).", "Together these used 78 vCPU-minutes."]}}